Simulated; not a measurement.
{"formula": "Zr3Ge", "space_group": "P4_2/n", "property": "dilute substitutional solute", "of": {"solute": "P"}, "method": {"name": "r²SCAN supercell, relaxed in a fixed cell and corrected for its strain", "program": "dft", "known_error": "In pure non-magnetic metals, plain r²SCAN missed 22 measured heats of solution by 0.13 eV on average and up to 0.5, 32 changes of volume by 0.6 Å³ and up to 3.8, with transition metals' the worst, and 18 bindings with a vacancy by 0.07 eV and up to 0.2, and all three heats at saturation were 0.3 to 0.7 eV too high; no compound was checked."}, "notes": ["One atom of P took the place of one of Ge or Zr in a supercell of 64 atoms that repeats every 11.0 Å, and the atoms were relaxed in the fixed cell. Each of four unlike sites was calculated.", "An element's sites are numbered in the order in which the structure lists them."], "structure": {"origin_choice": 2, "cell": {"a": 11.108, "c": 5.475}, "sites": [["Zr", "8g", 0.0342, 0.5701, 0.2425], ["Zr", "8g", 0.1106, 0.2229, 0.0287], ["Zr", "8g", 0.1434, 0.6682, 0.7174], ["Ge", "8g", 0.0454, 0.2083, 0.5371]], "relaxed_in": "r²SCAN", "starting_structure": "a calculated one from the Materials Project"}, "values": {"replaces": "Ge", "heat_of_solution_from_its_element_eV": -3.8, "chemical_potential_of_the_replaced_atom_for_that_heat_from_its_element_eV": -2.42, "heat_of_solution_at_saturation_eV": -0.02, "change_of_volume_Å3_per_solute_atom": -5.6}, "ground_state": {"method": "r²SCAN", "program": "dft", "energy_above_hull_meV_per_atom": 8, "magnetic_order": "none"}, "notes_on_the_results": {"notes": ["Its heat of solution on Ge is −3.80 eV, counted from black P (space group Cmce; measured enthalpies usually start from red P or else from white P, which lies higher), so dissolving it gives off heat. That is for the growth of the host that favours the solute most, with a chemical potential, counted from the element at 0 K, of −2.42 eV for Ge, in equilibrium with elemental Zr and solid Zr₂Ge (structure by analogy). The heat would be −0.27 eV on Zr1, −0.07 eV on Zr3 and 0.87 eV on Zr2, in the growth that favours each. At saturation the heat on Ge is −0.02 eV, with chemical potentials, counted from the elements at 0 K, of −3.77 eV for P and −2.42 eV for Ge, in equilibrium with elemental Zr, solid Zr₂Ge (structure by analogy) and solid Zr₃P from the Materials Project. That heat depends on how stable solid Zr₂Ge really is, for which only a predicted structure was used. With little or no cost even then, it may dissolve far beyond the dilute limit, or form a compound that isn't listed.", "With the P on Ge, relaxing moves the nearest atoms: 9 Zr by 0.04 Å inwards on average. The P ends 0.03 Å off the site, and as nearest neighbours has 9 Zr at 2.72 to 2.89 Å. By the cell's stress and the host's bulk modulus, each atom of P would shrink the crystal by 5.6 Å³, or 27% of a mean atom's volume. This state has no moments, and no run started with one on the solute.", "On Zr1 the P would change the volume by −4.4 Å³, ends 0.96 Å off the site, and has 2 Ge at 2.66 to 3.01 Å and 6 Zr at 2.69 to 3.07 Å. On Zr3 it would change the volume by +0.7 Å³, ends 1.21 Å off the site, and has 6 Zr at 2.58 to 2.95 Å. On Zr2 it would change the volume by +1.4 Å³, ends 1.18 Å off the site, and has 5 Zr at 2.53 to 2.94 Å and 1 Ge at 2.56 Å.", "No site between the atoms was calculated. Each cell was relaxed again after the P had been pushed 0.3 Å off its place, so that no symmetry could hold it. That gained no more than 0.02 eV. A lower form may still have been missed. Zero-point motion and the entropy of vibrations are left out."]}, "run_times": {"this_property": ["Choice of a supercell: 3 s on 16 vCPUs (Intel Xeon).", "r²SCAN single point (32 atoms, 216 k-points): 95 s on 4 vCPUs (Intel Xeon 6975P-C).", "r²SCAN single point, 10 runs: from 29 s (32 atoms, 216 k-points) to 24 min (64 atoms, 108 k-points, spin-polarised) on 16 vCPUs (AMD EPYC), summing to 1.7 h.", "r²SCAN relaxation in a fixed cell, 14 runs (64 atoms, 3×3×3 k-mesh): from 99 s (5 steps) to 14 min (spin-polarised, 4 steps) on 16 vCPUs (AMD EPYC), summing to 79 min.", "Together these used 49 vCPU-hours.", "Its runs, timed or not, include those on the perfect crystal, but not any shared ones behind its elements' energies and its competing phases."]}}